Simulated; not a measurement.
{"formula": "Co5IrTe12", "space_group": "C2/m", "property": "plasma frequency and Fermi velocity", "method": {"name": "r²SCAN+rVV10", "program": "The DFT code and BoltzTraP2 26.3.1", "known_error": "In our tests on 28 metals, its plasma frequencies missed the measured ones by 13% in the median and were mostly too high, most of all in the magnets Fe and FeSn, at 1.7 and 2.6 times the measured."}, "notes": ["BoltzTraP2 interpolated the bands from 3270 irreducible k-points. The sums over the Fermi surface are at 300 K, without spin–orbit coupling. The plasma frequency is Drude's, unscreened. All electrons are taken to have one mean free path λ, which isn't calculated. Correlations that make electrons heavier are left out."], "structure": {"cell": {"a": 6.486, "b": 11.212, "c": 11.79, "beta": 100.58}, "sites": [["Co", "2a", 0, 0, 0], ["Co", "4g", 0, 0.3324, 0], ["Co", "4h", 0, 0.1668, 0.5], ["Ir", "2d", 0, 0.5, 0.5], ["Te", "4i", 0.1145, 0, 0.3804], ["Te", "4i", 0.2951, 0, 0.8853], ["Te", "8j", 0.1333, 0.3272, 0.3803], ["Te", "8j", 0.2059, 0.1664, 0.1155]], "relaxed_in": "r²SCAN+rVV10", "starting_structure": "a calculated one from the Alexandria database"}, "values": {"plasma_frequency_eV": 3.59, "rms_fermi_velocity_1e5_m_per_s": 5.09, "resistivity_times_mean_free_path_1e-16_ohm_m2": 20.5, "lowest_plasma_frequency_eV": 1.74, "highest_plasma_frequency_eV": 4.23, "resistivity_times_mean_free_path_along_best_axis_1e-16_ohm_m2": 14.6, "resistivity_times_mean_free_path_along_worst_axis_1e-16_ohm_m2": 97.5}, "ground_state": {"method": "r²SCAN+rVV10", "program": "dft", "energy_above_hull_meV_per_atom": 45, "magnetic_order": "none"}, "notes_on_the_results": {"notes": ["The plasma frequency is 4.23 eV along a, 4.21 along b and 1.74 normal to the ab plane, with a root mean square of 3.59. On their own k-mesh, these sums have 0.45 states per eV and atom at the Fermi level.", "The resistivity times λ is 14.6 × 10⁻¹⁶ Ω m² along a, 14.7 along b and 97.5 normal to the ab plane, with a harmonic mean of 20.5."]}, "run_times": {"this_property": ["r²SCAN+rVV10 single point with band energies, 13 runs (18 atoms, 147 k-points): from 26 s (bands at 144 k-points) to 2.4 min (bands at 817 k-points) on 16 vCPUs, summing to 16 min.", "BoltzTraP2, band interpolation and Boltzmann transport, 4 runs (18 atoms, 8 bands): from 3 s (60 irreducible k-points) to 7 s (1,057 irreducible k-points) on 4 vCPUs (Intel Xeon), summing to 17 s.", "BoltzTraP2, band interpolation and Boltzmann transport (18 atoms, 8 bands, 3,270 irreducible k-points): 23 s on 32 vCPUs (AMD EPYC).", "Together these used 4.4 vCPU-hours."]}}